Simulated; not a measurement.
{"formula": "PbO", "space_group": "Pmn2_1", "property": "infrared spectrum", "method": {"name": "r²SCAN+rVV10, from the harmonic vibrations at Γ and the Born charges, with the response to a field in r²SCAN", "program": "dft", "known_error": "In our tests of r²SCAN on 200 measured infrared and Raman lines of 41 crystals, half of the frequencies were within 1.6% and nine in ten within 7%, soft ones worst, but no intensity was compared with a measurement."}, "notes": ["Only a few kinds of bond are examined in naming a mode's motion, so it may also stretch others.", "The lines are at their harmonic, transverse frequencies. Stability away from Γ wasn't calculated. Intensities are areas, averaged over directions and for a mole of the formula as it's written. A relative one has the largest as 100, and is null where symmetry forbids the line. Brackets give the direction of the field that is absorbed. Only the main shares of the kinetic energy are given.", "r²SCAN can greatly overstate the polar distortion of a salt of Pb or Bi, and the frequencies and the static permittivity may then be well off.", "The values leave out spin–orbit coupling.", "The remaining notes are on the crystal's structure and ground state.", "The gap in r²SCAN+rVV10 is typically 20 to 30% too narrow, by our tests.", "With spin–orbit coupling a gap in r²SCAN+rVV10 is usually too narrow, so it needn't be nearer the real one than the gap without."], "caution": "The crystal's structure or ground state is in some doubt; see the notes after the results.", "values": {"infrared_active_lines": 7, "strongest_line_cm-1": 158, "its_intensity_km_per_mol": 780, "total_intensity_km_per_mol": 1855, "highest_polar_longitudinal_frequency_cm-1": 535, "lines": [{"frequency_cm-1": 58, "symmetry": "A2", "relative_intensity": null, "raman_active": true, "kinetic_energy": "Pb 100%"}, {"frequency_cm-1": 66, "symmetry": "B2 (∥ b)", "relative_intensity": 0, "raman_active": true, "kinetic_energy": "Pb 100%"}, {"frequency_cm-1": 123, "symmetry": "A1 (∥ c)", "relative_intensity": 29, "raman_active": true, "kinetic_energy": "Pb 64%, O 36%"}, {"frequency_cm-1": 158, "symmetry": "B1 (∥ a)", "relative_intensity": 100, "raman_active": true, "kinetic_energy": "O 93%", "motion": "stretches Pb–O"}, {"frequency_cm-1": 173, "symmetry": "A1 (∥ c)", "relative_intensity": 47, "raman_active": true, "kinetic_energy": "O 58%, Pb 42%"}, {"frequency_cm-1": 295, "symmetry": "B2 (∥ b)", "relative_intensity": 0, "raman_active": true, "kinetic_energy": "O 99%"}, {"frequency_cm-1": 302, "symmetry": "A2", "relative_intensity": null, "raman_active": true, "kinetic_energy": "O 100%", "motion": "stretches Pb–O"}, {"frequency_cm-1": 418, "symmetry": "A1 (∥ c)", "relative_intensity": 10, "raman_active": true, "kinetic_energy": "O 99%", "motion": "stretches Pb–O"}, {"frequency_cm-1": 441, "symmetry": "B2 (∥ b)", "relative_intensity": 52, "raman_active": true, "kinetic_energy": "O 93%", "motion": "stretches Pb–O"}]}, "structure": {"cell": {"a": 3.489, "b": 6.042, "c": 3.567}, "sites": [["Pb", "2a", 0, 0.2292, 0], ["O", "2a", 0, 0.8657, 0.0882]], "relaxed_in": "r²SCAN+rVV10", "starting_structure": "a calculated one from the Alexandria database"}, "ground_state": {"method": "r²SCAN+rVV10", "program": "dft", "energy_above_hull_meV_per_atom": 35, "magnetic_order": "none"}, "notes_on_the_results": {"notes": ["By symmetry, the optical modes are 2A2, seen in Raman spectra alone; and 3A1 + B1 + 3B2, seen in both Raman and infrared spectra.", "The Born charges, as means over directions and each element's atoms, are 3.02 for Pb and −3.02 for O. A line's dipole needn't follow from the mean Born charges, since their principal values run from −3.45 to −2.21 for O.", "The remaining notes are on the crystal's structure and ground state.", "The crystal lies 35 meV per atom above another structure of this formula, a measured one (COD 9012701) in space group P4/nmm."]}, "run_times": {"this_property": ["r²SCAN+rVV10 finite-difference Γ-point phonons with their ground state (4 atoms, 192 k-points): 12 s on 16 vCPUs (AMD EPYC).", "r²SCAN DFPT permittivity and Born charges with their ground state (4 atoms, 192 k-points, further k-points of its own for the field's response): 38 s on 4 vCPUs (Intel Xeon).", "Together these used 5.7 vCPU-minutes."]}}